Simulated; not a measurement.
{"formula": "BaH4I2O10·2H2O", "space_group": "C2/c", "property": "relaxed structure and formation energy", "method": {"name": "r²SCAN", "program": "dft", "known_error": "On oxides and halides in our tests, it missed measured formation enthalpies by 0.07 eV per atom and volumes by 1% on average. Its competing phases and elements may have used any of our builds. Put on one zero, their energies agreed within 0.13 meV per atom in nine of ten, but about one magnetic run in fifty ended in another state."}, "notes": ["The values with spin–orbit coupling rest on a further run, with no atom moved. All the others leave it out.", "The hull is built from a list of measured and predicted phases of these elements, in the same method. Most of those were relaxed by a learned potential and then loosely by DFT, which in a few left the potential's cell as it was.", "The formation energy leaves out zero-point energy, which matters with so much hydrogen.", "A label such as H1 counts that element's sites, in the structure's order.", "The formation energy is relative to bcc Ba, H₂ molecules, solid I₂ and O₂ molecules.", "Our list of phases has no other structure of this formula, so none was compared.", "The gap in r²SCAN is typically 20 to 30% too narrow, by our tests."], "values": {"formation_energy_eV_per_atom": -0.946, "energy_above_hull_meV_per_atom": 48, "cohesive_energy_eV_per_atom": 3.44, "band_gap_eV": 2.94, "gap_is_direct": true, "least_direct_gap_eV": 2.94, "density_g_per_cm3": 4.09, "volume_Å3_per_atom": 10.45, "magnetic_order": "none", "formation_energy_with_spin_orbit_eV_per_atom": -0.938, "band_gap_with_spin_orbit_eV": 2.94, "least_direct_gap_with_spin_orbit_eV": 2.94, "dimensions_of_bonding": 3, "is_polar": false, "nearest_neighbours_Å": {"H–O": 0.97, "I–O": 1.79, "Ba–O": 2.87}, "neighbours": {"Ba": "10 O at 2.87 to 2.97 Å [2 more O at 3.52 Å]", "H1 and H2": "1 O at 0.97 Å, facing 1 O at 1.90 to 1.97 Å (O–H···O 142 to 157°)", "H3 and H4": "1 O at 1.00 Å, facing 1 O at 1.65 to 1.67 Å (O–H···O 161 to 174°)", "I": "6 O at 1.79 to 2.01 Å [IO₆ octahedron, uneven bonds, angles 76 to 105°]", "O1": "2 H at 0.97 Å (108° apart) and 2 Ba at 2.87 and 2.88 Å (Ba–O–Ba 115°)", "O2": "1 H at 1.00 Å and 1 I at 1.91 Å", "O3": "1 H at 1.67 Å (bonded to another atom), 1 I at 1.80 Å and 1 Ba at 2.93 Å", "O4": "1 H at 1.00 Å, 1 I at 1.93 Å and 1 Ba at 2.89 Å", "O5": "2 I at 1.98 and 2.01 Å (104° apart) and 1 Ba at 2.97 Å", "O6": "1 H at 1.65 Å (bonded to another atom) and 1 I at 1.79 Å"}, "lowest_mixture_of_other_formulas": [{"formula": "H2O", "space_group": "Cmc2_1", "share_of_atoms": 0.522, "formation_energy_eV_per_atom": -1.045, "structure_is_from": "the Materials Project"}, {"formula": "Ba(IO3)2", "space_group": "C2/c", "share_of_atoms": 0.391, "formation_energy_eV_per_atom": -1.139, "structure_is_from": "the Materials Project"}, {"formula": "O2", "space_group": "C2/m", "share_of_atoms": 0.087, "formation_energy_eV_per_atom": -0.028, "structure_is_from": "the Materials Project"}], "energy_above_that_mixture_meV_per_atom": 48}, "structure": {"cell": {"a": 12.757, "b": 7.978, "c": 9.471, "beta": 94.37}, "sites": [["Ba", "4e", 0, 0.063, 0.25], ["H", "8f", 0.0075, 0.284, 0.9641], ["H", "8f", 0.1181, 0.1995, 0.9959], ["H", "8f", 0.1241, 0.502, 0.6042], ["H", "8f", 0.1985, 0.2544, 0.7822], ["I", "8f", 0.2141, 0.3959, 0.3965], ["O", "8f", 0.044, 0.1767, 0.9721], ["O", "8f", 0.1025, 0.44, 0.515], ["O", "8f", 0.1192, 0.3761, 0.2473], ["O", "8f", 0.171, 0.1666, 0.7135], ["O", "8f", 0.1915, 0.1511, 0.4328], ["O", "8f", 0.244, 0.1106, 0.1047]], "relaxed_in": "r²SCAN", "before_relaxation": {"source": "a calculated one from the Materials Project", "space_group": "C2/c", "cell": {"a": 12.956, "b": 8.079, "c": 9.612, "beta": 95.14}, "sites": [["Ba", "4e", 0, 0.0653, 0.25], ["H", "8f", 0.0059, 0.2769, 0.9623], ["H", "8f", 0.1169, 0.1908, 0.9959], ["H", "8f", 0.126, 0.4989, 0.6047], ["H", "8f", 0.2001, 0.2512, 0.781], ["I", "8f", 0.2136, 0.397, 0.3976], ["O", "8f", 0.0422, 0.1699, 0.9726], ["O", "8f", 0.1023, 0.4374, 0.516], ["O", "8f", 0.1184, 0.377, 0.2476], ["O", "8f", 0.1717, 0.164, 0.712], ["O", "8f", 0.1912, 0.1508, 0.431], ["O", "8f", 0.2464, 0.1125, 0.102]]}}, "notes_on_the_results": {"notes": ["DFT reaches this structure both by itself and after a learned potential has taken the relaxation's first steps. No distortion of lower symmetry was looked for, except any that an order of spins or orbitals brings, so the crystal may be unstable against one.", "Through its 10 O, Ba shares edges with 2 Ba and 2 I, and corners with 4 I. Through its 6 O, I shares edges with 1 Ba and 1 I, and corners with 2 Ba.", "The relaxed crystal is itself among the listed phases, one from the Materials Project, and the Materials Project or the COD lists a sample in its space group.", "No moments survive from a start with parallel spins.", "The band gap is direct, at Γ. The valence bands are as high at a point near k = (0, 0.17, 0), to within 0.01 eV. Here k is in the reciprocal axes of the conventional cell."]}, "run_times": {"relaxation_and_ground_state": ["The learned potential PET-MAD, first guess at the structure, which DFT may not use (46 atoms): 20 s on 4 vCPUs (Intel Xeon).", "r²SCAN single point, 3 runs (46 atoms): from 12 s (18 k-points, spin-polarised) to 18 s (84 k-points) on 16 vCPUs (AMD EPYC), summing to 44 s.", "r²SCAN single point (46 atoms, 18 k-points): 18 s on 4 vCPUs (AMD EPYC).", "r²SCAN relaxation, 2 runs (46 atoms, 18 k-points): 15 s (10 steps) and 16 s (7 steps) on 16 vCPUs (AMD EPYC).", "r²SCAN single point with band energies, 2 runs (46 atoms, 18 k-points): 8 s (bands at 14 k-points) and 22 s (bands at 42 k-points) on 16 vCPUs (AMD EPYC).", "r²SCAN+SOC single point with band energies (46 atoms, 18 k-points, bands at 14 k-points): 36 s on 16 vCPUs (AMD EPYC).", "Together these used 40 vCPU-minutes."]}}